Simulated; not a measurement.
{"formula": "CrF3·9H2O", "space_group": "R3", "property": "effective masses", "method": {"name": "r²SCAN+U+rVV10 without spin–orbit coupling or phonons, as the bare bands' conductivity masses, averaged over each edge's carriers at 300 K", "program": "The DFT code and BoltzTraP2 26.3.1"}, "notes": ["A carrier's mass is the harmonic mean over directions.", "The distance to the next band is the least at one k-point, among the states within 0.1 eV of the edge.", "A density-of-states mass is that of one band with both spins which would hold as many carriers.", "The moments are held in their order, which a real crystal may have lost at 300 K. Another order, even of nearly the same energy, can halve or double a heavy mass.", "Values are capped at 50 mₑ. A heavier mass is only rough, and the interpolation's noise can make it far too light.", "These masses can depend strongly on the U, and with the same U two codes differed by a quarter in one of our tests. Real carriers in such a crystal may hop as small polarons, which are left out.", "Coordinates of k are in the reciprocal axes of the conventional cell.", "The remaining notes are on the crystal's structure and ground state.", "In our tests on oxides, the gap in r²SCAN with a U missed measured ones by 0.5 eV on average, and was about as often too wide as too narrow.", "r²SCAN+U+rVV10 can choose the wrong magnetic order, or give one to a crystal that really has none."], "caution": "Some of these results are doubtful; see the notes after them.", "values": {"electron_mass_mₑ": "over 50", "electron_masses_by_direction_mₑ": {"in the ab plane": "over 50", "along c": "over 50"}, "electron_density_of_states_mass_mₑ": 23, "effective_density_of_conduction_states_at_300_K_per_cm3": 2.7e+21, "conduction_bottom_at": "zone-boundary point k = (0.5, 0, 0.5)", "distance_to_the_next_conduction_band_of_its_spin_eV": 0.0, "distance_to_the_conduction_bottom_of_the_other_spin_eV": 0.54, "hole_mass_mₑ": "over 50", "hole_masses_by_direction_mₑ": {"in the ab plane": 50, "along c": "over 50"}, "hole_density_of_states_mass_mₑ": 21, "effective_density_of_valence_states_at_300_K_per_cm3": 2.4e+21, "valence_top_at": "zone-boundary point k = (0.5, 0.5, 0)", "distance_to_the_next_valence_band_of_its_spin_eV": 0.0, "distance_to_the_valence_top_of_the_other_spin_eV": 1.32}, "structure": {"cell": {"a": 10.603, "c": 8.226}, "sites": [["Cr", "3a", 0, 0, 0], ["O", "9b", -0.0036, 0.1517, 0.1345], ["O", "9b", 0.1535, 0.1559, 0.868], ["O", "9b", 0.1852, 0.4285, 0.1001], ["H", "9b", 0.0451, 0.8551, 0.758], ["H", "9b", 0.0771, 0.4821, 0.7847], ["H", "9b", 0.1447, 0.4807, 0.162], ["H", "9b", 0.1484, 0.739, 0.5563], ["H", "9b", 0.1772, 0.7202, 0.1528], ["H", "9b", 0.1833, 0.0441, 0.2466], ["F", "9b", 0.0858, 0.5719, 0.2496]], "relaxed_in": "r²SCAN+U+rVV10 (U = 1 eV on Cr)", "starting_structure": "a calculated one from the Materials Project"}, "ground_state": {"method": "r²SCAN+U+rVV10", "program": "dft", "energy_above_hull_meV_per_atom": 5, "magnetic_order": "ferromagnetic", "kind_of_order_is_decided_in_this_method": false}, "notes_on_the_results": {"notes": ["Electrons, whose edge lies at the zone-boundary point k = (0.5, 0, 0.5): 92 mₑ in the ab plane and 68 along c, with a harmonic mean of 82. Their density-of-states mass, that of one band with both spins which would hold as many carriers as all their valleys do, is 22.9 mₑ. At the edge's own wavevector, the next band of its spin lies 0.06 eV higher. Among the states within 0.1 eV of the edge, that vertical distance falls to zero. The other spin's edge lies about 0.54 eV higher.", "The valence band comes within 0.02 eV of its top at the zone-boundary point k = (0.5, 0, 0.5) too.", "Holes, whose edge lies at the zone-boundary point k = (0.5, 0.5, 0): 49.7 mₑ in the ab plane and 97 along c, with a harmonic mean of 59. Their band comes within 0.02 eV of that edge at the zone-boundary point k = (0.5, 0, 0.5), where the gap counts as direct. Their density-of-states mass, that of one band with both spins which would hold as many carriers as all their valleys do, is 21.2 mₑ. At the edge's own wavevector, the next band of its spin lies 0.07 eV lower. Among the states within 0.1 eV of the edge, that vertical distance falls to zero. The other spin's edge lies about 1.32 eV lower.", "The remaining notes are on the crystal's structure and ground state.", "The magnetic order is undecided, since the lowest states are too close to rank with confidence."], "on_the_method": {"known_error": "We have no test on magnets or on crystals of molecules or on bands as narrow as its electrons' and holes', whose masses depend strongly on the functional and the U, and whose real carriers often hop as small polarons."}}, "run_times": {"this_property": ["r²SCAN+U+rVV10 single point with band energies, 4 runs (31 atoms, 160 k-points, spin-polarised): from 16 s (bands at 32 k-points) to 83 s (bands at 320 k-points) on 16 vCPUs (AMD EPYC), summing to 3.3 min.", "BoltzTraP2, band interpolation and Boltzmann transport (31 atoms, 5 bands, 40 irreducible k-points): 5 s on 4 vCPUs (AMD EPYC).", "Together these used 54 vCPU-minutes."]}}